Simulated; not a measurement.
{"formula": "C12H7Cl4NO2S", "space_group": "P-1", "property": "electric field gradients and quadrupole couplings", "method": {"name": "r²SCAN+rVV10", "program": "dft", "known_error": "In our tests on 74 crystals, 83 quadrupole couplings of various elements lay typically 10% from the measured ones, and within 25% four times in five, though small ones can be far off."}, "notes": ["The gradients are for atoms at rest. Vzz is the tensor's principal value of largest size. A coupling is the size of eQVzz/h, for the isotope's tabulated quadrupole moment Q (Stone, IAEA, INDC(NDS)-0833, 2021). A site's number counts its element's sites in the structure's order.", "Our tests had no ²H, and no ¹⁴N in a molecule. Where water or a CH₃, NH₃ or NH₄ group turns, a measured coupling is an average, and can be far smaller.", "The remaining notes are on the crystal's structure and ground state.", "In a crystal of molecules, the gap in r²SCAN+rVV10 was typically 35 to 45% narrower than by G₀W₀ in our tests."], "structure": {"cell": {"a": 8.045, "b": 9.056, "c": 10.142, "alpha": 85.92, "beta": 78.71, "gamma": 74.59}, "sites": [["C", "2i", 0.0379, 0.3341, 0.1561], ["C", "2i", 0.0515, 0.2986, 0.0227], ["C", "2i", 0.0955, 0.6964, 0.0316], ["C", "2i", 0.1266, 0.6248, 0.7634], ["C", "2i", 0.241, 0.0456, 0.5415], ["C", "2i", 0.2376, 0.9661, 0.4303], ["C", "2i", 0.2595, 0.6539, 0.9499], ["C", "2i", 0.2771, 0.6175, 0.8159], ["C", "2i", 0.3201, 0.1653, 0.5314], ["C", "2i", 0.3194, 0.0108, 0.3062], ["C", "2i", 0.4027, 0.2055, 0.4048], ["C", "2i", 0.4047, 0.1272, 0.2908], ["H", "2i", 0.0827, 0.723, 0.136], ["H", "2i", 0.1535, 0.3315, 0.1963], ["H", "2i", 0.1744, 0.8734, 0.4401], ["H", "2i", 0.3191, 0.2259, 0.6199], ["H", "2i", 0.3762, 0.6449, 0.991], ["H", "2i", 0.4698, 0.1553, 0.1922], ["H", "2i", 0.4975, 0.3599, 0.4907], ["O", "2i", 0.3888, 0.4473, 0.1898], ["O", "2i", 0.5005, 0.4117, 0.6599], ["N", "2i", 0.4858, 0.3244, 0.4002], ["S", "2i", 0.4912, 0.5523, 0.7228], ["Cl", "2i", 0.1357, 0.5863, 0.5971], ["Cl", "2i", 0.141, 0.9943, 0.699], ["Cl", "2i", 0.2579, 0.2491, 0.9242], ["Cl", "2i", 0.3139, 0.9184, 0.1639]], "relaxed_in": "r²SCAN+rVV10", "starting_structure": "a measured one from the Crystallography Open Database"}, "values": {"sites": {"C1": {"Vzz_1e21_V_per_m2": 2.28, "asymmetry": 0.4}, "C2": {"Vzz_1e21_V_per_m2": -3.57, "asymmetry": 0.33}, "C3": {"Vzz_1e21_V_per_m2": 2.49, "asymmetry": 0.23}, "C4": {"Vzz_1e21_V_per_m2": -3.15, "asymmetry": 0.64}, "C5": {"Vzz_1e21_V_per_m2": -3.49, "asymmetry": 0.59}, "C6": {"Vzz_1e21_V_per_m2": 1.65, "asymmetry": 0.33}, "C7": {"Vzz_1e21_V_per_m2": 3.22, "asymmetry": 0.3}, "C8": {"Vzz_1e21_V_per_m2": -1.54, "asymmetry": 0.58}, "C9": {"Vzz_1e21_V_per_m2": 1.62, "asymmetry": 0.28}, "C10": {"Vzz_1e21_V_per_m2": -3.46, "asymmetry": 0.6}, "C11": {"Vzz_1e21_V_per_m2": -3.01, "asymmetry": 0.06}, "C12": {"Vzz_1e21_V_per_m2": 1.53, "asymmetry": 0.28}, "H1": {"Vzz_1e21_V_per_m2": 2.87, "asymmetry": 0.07, "isotope": "2H", "quadrupole_coupling_size_MHz": 0.198, "highest_NQR_line_MHz": 0.152}, "H2": {"Vzz_1e21_V_per_m2": 2.81, "asymmetry": 0.08, "isotope": "2H", "quadrupole_coupling_size_MHz": 0.194, "highest_NQR_line_MHz": 0.15}, "H3": {"Vzz_1e21_V_per_m2": 2.91, "asymmetry": 0.08, "isotope": "2H", "quadrupole_coupling_size_MHz": 0.201, "highest_NQR_line_MHz": 0.155}, "H4": {"Vzz_1e21_V_per_m2": 2.84, "asymmetry": 0.1, "isotope": "2H", "quadrupole_coupling_size_MHz": 0.196, "highest_NQR_line_MHz": 0.152}, "H5": {"Vzz_1e21_V_per_m2": 2.83, "asymmetry": 0.05, "isotope": "2H", "quadrupole_coupling_size_MHz": 0.196, "highest_NQR_line_MHz": 0.15}, "H6": {"Vzz_1e21_V_per_m2": 2.9, "asymmetry": 0.1, "isotope": "2H", "quadrupole_coupling_size_MHz": 0.2, "highest_NQR_line_MHz": 0.155}, "H7": {"Vzz_1e21_V_per_m2": 3.03, "asymmetry": 0.24, "isotope": "2H", "quadrupole_coupling_size_MHz": 0.209, "highest_NQR_line_MHz": 0.17}, "O1": {"Vzz_1e21_V_per_m2": 11.3, "asymmetry": 0.16, "isotope": "17O", "quadrupole_coupling_size_MHz": 7.02, "highest_NQR_line_MHz": 2.09}, "O2": {"Vzz_1e21_V_per_m2": 12.0, "asymmetry": 0.18, "isotope": "17O", "quadrupole_coupling_size_MHz": 7.46, "highest_NQR_line_MHz": 2.22}, "N": {"Vzz_1e21_V_per_m2": -9.95, "asymmetry": 0.41, "isotope": "14N", "quadrupole_coupling_size_MHz": 4.92, "highest_NQR_line_MHz": 4.19}, "S": {"Vzz_1e21_V_per_m2": 4.78, "asymmetry": 0.14, "isotope": "33S", "quadrupole_coupling_size_MHz": 8.03, "highest_NQR_line_MHz": 4.03}, "Cl1": {"Vzz_1e21_V_per_m2": 36.1, "asymmetry": 0.16, "Vzz_axis": "towards a neighbouring C", "isotope": "35Cl", "quadrupole_coupling_size_MHz": 71.4, "highest_NQR_line_MHz": 35.8}, "Cl2": {"Vzz_1e21_V_per_m2": 35.6, "asymmetry": 0.14, "Vzz_axis": "towards a neighbouring C", "isotope": "35Cl", "quadrupole_coupling_size_MHz": 70.4, "highest_NQR_line_MHz": 35.3}, "Cl3": {"Vzz_1e21_V_per_m2": 35.7, "asymmetry": 0.14, "Vzz_axis": "towards a neighbouring C", "isotope": "35Cl", "quadrupole_coupling_size_MHz": 70.5, "highest_NQR_line_MHz": 35.4}, "Cl4": {"Vzz_1e21_V_per_m2": 35.6, "asymmetry": 0.14, "Vzz_axis": "towards a neighbouring C", "isotope": "35Cl", "quadrupole_coupling_size_MHz": 70.4, "highest_NQR_line_MHz": 35.3}}}, "ground_state": {"method": "r²SCAN+rVV10", "program": "dft", "energy_above_hull_meV_per_atom": 282, "magnetic_order": "none"}, "notes_on_the_results": {"notes": ["By Löwdin's projections, Cl1's p orbital along the axis of Vzz holds 1.26 electrons, and the two across it 1.93 each on average; Cl3's p orbital along the axis of Vzz holds 1.26 electrons, and the two across it 1.93 each on average; Cl4's p orbital along the axis of Vzz holds 1.27 electrons, and the two across it 1.94 each on average. These counts move charge from anions to cations, so they compare only between sites with like neighbours, and to about 0.03 electron. In our tests such counts followed large changes of a gradient, but not always those of about 10%.", "The remaining notes are on the crystal's structure and ground state.", "Its volume ends 6% smaller than in the measured structure from which it began. The calculation leaves out thermal and zero-point expansion."]}, "run_times": {"this_property": ["r²SCAN+rVV10 single point with electric field gradients (54 atoms, 60 k-points): 40 s on 16 vCPUs (Intel Xeon).", "r²SCAN+rVV10 single point (54 atoms, 60 k-points): 69 s on 16 vCPUs (Intel Xeon).", "Together these used 29 vCPU-minutes."]}}